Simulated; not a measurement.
{"formula": "Bi(SH)S", "space_group": "Pnma", "property": "electric field gradients and quadrupole couplings", "method": {"name": "r²SCAN+rVV10", "program": "dft", "known_error": "In our tests on 74 crystals, 83 quadrupole couplings of various elements lay typically 10% from the measured ones, and within 25% four times in five, though small ones can be far off."}, "notes": ["The gradients are for atoms at rest. Vzz is the tensor's principal value of largest size. A coupling is the size of eQVzz/h, for the isotope's tabulated quadrupole moment Q (Stone, IAEA, INDC(NDS)-0833, 2021, and for Bi arXiv:2503.19488). A site's number counts its element's sites in the structure's order. The gradients are calculated with harder PAW data than usual, which can change the gradients at elements other than Bi by about a tenth.", "Spin–orbit coupling is left out, which can move the gradients at and beside Bi. In our tests it moved some heavy elements' by next to nothing, and Bi's in Bi₂Se₃ by over half.", "Our tests had no ²H.", "The remaining notes are on the crystal's structure and ground state.", "Without spin–orbit coupling, the gap in r²SCAN+rVV10 of a compound of Pb, Bi or Po can be far wider than the real one, as it is in PbTe and Bi₂Te₃.", "With spin–orbit coupling a gap in r²SCAN+rVV10 is usually too narrow, so it needn't be nearer the real one than the gap without."], "values": {"sites": {"Bi": {"Vzz_1e21_V_per_m2": -26.3, "asymmetry": 0.02, "Vzz_axis": "at 13° to its shortest bond (to S)", "isotope": "209Bi", "quadrupole_coupling_size_MHz": 268, "highest_NQR_line_MHz": 44.7}, "H": {"Vzz_1e21_V_per_m2": 2.03, "asymmetry": 0.03, "isotope": "2H", "quadrupole_coupling_size_MHz": 0.14, "highest_NQR_line_MHz": 0.106}, "S1": {"Vzz_1e21_V_per_m2": 11.6, "asymmetry": 0.1, "isotope": "33S", "quadrupole_coupling_size_MHz": 19.5, "highest_NQR_line_MHz": 9.75}, "S2": {"Vzz_1e21_V_per_m2": 4.71, "asymmetry": 0.59, "isotope": "33S", "quadrupole_coupling_size_MHz": 7.9, "highest_NQR_line_MHz": 4.17}}}, "structure": {"cell": {"a": 7.361, "b": 4.002, "c": 11.406}, "sites": [["Bi", "4c", 0.1251, 0.25, 0.128], ["H", "4c", 0.422, 0.25, 0.858], ["S", "4c", 0.0479, 0.25, 0.7281], ["S", "4c", 0.3005, 0.25, 0.4652]], "relaxed_in": "r²SCAN+rVV10", "starting_structure": "a guess, made by putting other elements into another crystal's structure, and relaxing or resizing it with learned potentials"}, "ground_state": {"method": "r²SCAN+rVV10", "program": "dft", "energy_above_hull_meV_per_atom": 0, "magnetic_order": "none"}, "notes_on_the_results": {"notes": ["Among the atoms of Bi, Vzz lies along 2 different directions.", "By Löwdin's projections, Bi's p orbital along the axis of Vzz holds 0.77 electrons, and the two across it 0.70 each on average. These counts move charge from anions to cations, so they compare only between sites with like neighbours, and to about 0.03 electron. In our tests an imbalance of under 0.2 electron followed the gradient poorly."]}, "run_times": {"this_property": ["r²SCAN+rVV10 single point with electric field gradients (16 atoms, 112 k-points, 800 eV cutoff): 68 s on 4 vCPUs (Intel Xeon).", "r²SCAN+rVV10 single point (16 atoms, 112 k-points): 30 s on 4 vCPUs (Intel Xeon).", "Together these used 6.5 vCPU-minutes."]}}